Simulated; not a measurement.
{"material": "amorphous SiO₂", "defect": "Ir in place of Si", "method": "These results are calculated by density functional theory, in the hybrid HSE06 unless a key names another functional. The film is modelled by 6 periodic cells, with no surface, which were chosen from 12 for a low energy, a wide gap and few dangling bonds. First the learned potential PET-MAD-S 1.6 quenched them from the melt at about 80 K/ps, with springs to keep hot anions from pairing. r²SCAN then aged each by keeping whichever of over 100 local disturbances lowered it, and r²SCAN+rVV10 relaxed it to zero stress. Plain r²SCAN then relaxed its atoms once more. Each site is a random Si atom of a cell. The film only relaxes about the defect, and isn't melted or annealed with it, so an impurity that was there during growth may be bonded otherwise. Our plane-wave PAW DFT code relaxed each charge at fixed volume and spin, first in r²SCAN (500 eV) from distorted starts and from the neighbouring charges' structures, and then in HSE06 (450 eV) from the best of those, at the k-point (¼, ¼, ¼), with Γ too for the band edges. Spin–orbit coupling and zero-point motion are left out. Charged cells have Kumagai and Oba's correction, and vertical levels that of Gake et al., both in our own code, with the film's dielectric constants from perturbation theory in r²SCAN, at Γ in one to three of its cells.", "known_error": "In our tests, mostly on vacancies, H and main-group guests in oxides and nitrides, a site's thermodynamic level in HSE06 moved by 0.05 eV in VASP at the same structures (root mean square), by 0.2 in a cell four times as large, and by 0.2 with 60% more starts, which moved a mean of six sites by 0.1. Most hardly moved, and a few by 1 eV or more. Those starts moved HSE06's vertical levels by 0.4 eV, and formation energies in both HSE06 and r²SCAN by 0.2, apart from two sites in Si₃N₄. Where we compared them, HSE06's gaps of such cells lay from about 1.5 eV under measured ones (SiO₂ and AlN) to about 1 over (Nb₂O₅), so whether a level near an edge is in a real film's gap isn't settled.", "check_against_measurements": "In HSE06, eleven vertical levels in amorphous oxides were 0.9 eV from measured absorption, photoemission and detrapping energies (root mean square), which misses our bar of 0.6, though an absorption also has the attraction that these leave out. The error in a change was 1.2 eV, against 2.1 for predicting none. HSE06's thermodynamic levels in two silicate glasses failed against redox potentials in melts: under 80% of pairs were in order, and changes were worse than predicting none. A melt compensates each charge and these cells don't, and the errors follow the defect's charge, by about 1 eV for each unit.", "warnings": ["Some of these results are doubtful; see the notes after them."], "definitions": "A level is the Fermi level at which two relaxed charges are equal in energy, whatever barrier lies between them. A vertical level keeps the atoms of its first charge, and has no attraction between electron and hole. Each method's edges are its own highest filled and lowest empty levels of the same cell with nothing added. They can be tail states, and they and the film's own traps can lie on the miscoordinated atoms that a fast quench leaves. U is the level at which a charge gains an electron less that at which it loses one. It is given only at sites where every carrier is on or beside the defect, and the spin on the Ir changes in both steps with no bond between anions made or broken, so its mean needn't be the difference of the mean levels. A carrier counts as spread if under about half of it lies in a sphere of 15 atoms' volume. So small a cell can't hold a shallow, hydrogen-like state. A state with no unpaired electron is spin-restricted. Each method has its own state of each charge, which is the lowest that it found, except that one with a spread carrier has to be 0.7 eV lower to count, and one with a carrier trapped elsewhere 0.5 eV. Charges that weren't tried can be lower, as the film itself can trap further carriers. A bond is any contact within 0.45 Å of the covalent radii's sum that no third atom bridges at over 80°. Formation energies have the Fermi level at the method's own valence edge, and exchange atoms with fcc Ir and Si. They leave out what the glass itself gained, where undoing the defect shows a gain. If the Ir held all the change, its formal valence would be the charge plus 4.", "charges_tried": ["+1", "0", "−1", "−2"], "charges_left_out_as_too_large_for_the_cell": ["−3"], "sites": 6, "levels": [{"charges": "+1/0", "above_valence_edge_in_hse06_ev": {"mean": 1.81, "standard_deviation": 0.34, "sites": 6}, "below_conduction_edge_in_hse06_ev": {"mean": 5.68, "standard_deviation": 0.35, "sites": 6}, "above_valence_edge_by_site_in_hse06_ev": [1.55, 2.05, 1.85, 2.06, 1.25, 2.1], "above_valence_edge_in_r2scan_ev": {"mean": 1.14, "standard_deviation": 0.33, "sites": 6}}, {"charges": "0/−1", "above_valence_edge_in_hse06_ev": {"mean": 4.32, "standard_deviation": 0.07, "sites": 6}, "below_conduction_edge_in_hse06_ev": {"mean": 3.18, "standard_deviation": 0.07, "sites": 6}, "above_valence_edge_by_site_in_hse06_ev": [4.32, 4.41, 4.23, 4.38, 4.23, 4.32], "above_valence_edge_in_r2scan_ev": {"mean": 3.62, "standard_deviation": 0.08, "sites": 6}}, {"charges": "−1/−2", "above_valence_edge_in_hse06_ev": {"mean": 6.36, "standard_deviation": 0.36, "sites": 6}, "below_conduction_edge_in_hse06_ev": {"mean": 1.13, "standard_deviation": 0.35, "sites": 6}, "above_valence_edge_by_site_in_hse06_ev": [6.49, 6.52, 6.44, 5.69, 6.72, 6.33], "above_valence_edge_in_r2scan_ev": {"mean": 5.4, "standard_deviation": 0.45, "sites": 6}}], "vertical_levels": [{"from_charge": "+1", "to_charge": "0", "above_valence_edge_in_hse06_ev": {"mean": 3.17, "standard_deviation": 0.58, "sites": 6}, "below_conduction_edge_in_hse06_ev": {"mean": 4.32, "standard_deviation": 0.58, "sites": 6}, "above_valence_edge_by_site_in_hse06_ev": [2.88, 2.96, 4.0, 3.03, 2.44, 3.73]}, {"from_charge": "0", "to_charge": "+1", "above_valence_edge_in_hse06_ev": {"mean": 0.7, "standard_deviation": 0.42, "sites": 6}, "below_conduction_edge_in_hse06_ev": {"mean": 6.8, "standard_deviation": 0.42, "sites": 6}, "above_valence_edge_by_site_in_hse06_ev": [0.34, 1.16, 0.46, 1.1, 0.18, 0.92]}, {"from_charge": "0", "to_charge": "−1", "above_valence_edge_in_hse06_ev": {"mean": 5.4, "standard_deviation": 0.11, "sites": 6}, "below_conduction_edge_in_hse06_ev": {"mean": 2.09, "standard_deviation": 0.09, "sites": 6}, "above_valence_edge_by_site_in_hse06_ev": [5.44, 5.51, 5.34, 5.34, 5.25, 5.52]}, {"from_charge": "−1", "to_charge": "0", "above_valence_edge_in_hse06_ev": {"mean": 3.25, "standard_deviation": 0.12, "sites": 6}, "below_conduction_edge_in_hse06_ev": {"mean": 4.24, "standard_deviation": 0.13, "sites": 6}, "above_valence_edge_by_site_in_hse06_ev": [3.21, 3.34, 3.15, 3.45, 3.23, 3.13]}, {"from_charge": "−1", "to_charge": "−2", "above_valence_edge_in_hse06_ev": {"mean": 8.04, "standard_deviation": 0.51, "sites": 6}, "below_conduction_edge_in_hse06_ev": {"mean": -0.54, "standard_deviation": 0.51, "sites": 6}, "above_valence_edge_by_site_in_hse06_ev": [7.66, 8.93, 7.64, 8.28, 7.65, 8.06], "notes_on_hse06": ["At all 6 sites it lies within the conduction band."]}, {"from_charge": "−2", "to_charge": "−1", "above_valence_edge_in_hse06_ev": {"mean": 4.71, "standard_deviation": 0.83, "sites": 6}, "below_conduction_edge_in_hse06_ev": {"mean": 2.78, "standard_deviation": 0.85, "sites": 6}, "above_valence_edge_by_site_in_hse06_ev": [4.33, 4.84, 4.84, 3.31, 5.78, 5.16]}], "u_by_charge_in_hse06_ev": {"0": {"mean": 2.51, "standard_deviation": 0.3, "sites": 6}, "−1": {"mean": 2.05, "standard_deviation": 0.4, "sites": 6}}, "states_in_hse06": [{"charge": "+1", "sites_by_where_its_carriers_lie": {"on or beside the defect": 6}, "sites_where_it_is_the_lowest_of_the_charges_tried_somewhere_in_the_gap": 6, "sites_by_unpaired_electrons": {"2": 4, "0": 2}, "sites_by_element_with_most_spin": {"Ir": 4}, "spin_on_the_added_Ir_where_the_state_has_unpaired_electrons": {"mean": 1.12, "standard_deviation": 0.01, "sites": 4}, "bonds_of_the_added_Ir": {"O": {"mean_number": 4.7, "mean_length_angstrom": 1.89}}, "formation_energy_in_r2scan_ev": {"mean": 8.33, "standard_deviation": 0.58, "sites": 6}}, {"charge": "0", "sites_by_where_its_carriers_lie": {"on or beside the defect": 6}, "sites_where_it_is_the_lowest_of_the_charges_tried_somewhere_in_the_gap": 6, "sites_by_unpaired_electrons": {"3": 3, "1": 3}, "sites_by_element_with_most_spin": {"Ir": 6}, "spin_on_the_added_Ir_where_the_state_has_unpaired_electrons": {"mean": 1.26, "standard_deviation": 0.68, "sites": 6}, "bonds_of_the_added_Ir": {"O": {"mean_number": 4.5, "mean_length_angstrom": 1.93}}, "formation_energy_in_r2scan_ev": {"mean": 9.47, "standard_deviation": 0.59, "sites": 6}}, {"charge": "−1", "sites_by_where_its_carriers_lie": {"on or beside the defect": 6}, "sites_where_it_is_the_lowest_of_the_charges_tried_somewhere_in_the_gap": 6, "sites_by_unpaired_electrons": {"2": 3, "0": 3}, "sites_by_element_with_most_spin": {"Ir": 3}, "spin_on_the_added_Ir_where_the_state_has_unpaired_electrons": {"mean": 1.42, "standard_deviation": 0.01, "sites": 3}, "bonds_of_the_added_Ir": {"O": {"mean_number": 4.5, "mean_length_angstrom": 1.98}}, "formation_energy_in_r2scan_ev": {"mean": 13.09, "standard_deviation": 0.59, "sites": 6}}, {"charge": "−2", "sites_by_where_its_carriers_lie": {"on or beside the defect": 6}, "sites_where_it_is_the_lowest_of_the_charges_tried_somewhere_in_the_gap": 6, "sites_by_unpaired_electrons": {"1": 6}, "sites_by_element_with_most_spin": {"Ir": 6}, "spin_on_the_added_Ir_where_the_state_has_unpaired_electrons": {"mean": 0.74, "standard_deviation": 0.06, "sites": 6}, "bonds_of_the_added_Ir": {"O": {"mean_number": 4.0, "mean_length_angstrom": 1.99}, "Si": {"mean_number": 0.5, "mean_length_angstrom": 2.27}}, "formation_energy_in_r2scan_ev": {"mean": 18.49, "standard_deviation": 0.73, "sites": 6}}], "film": {"cells": 6, "atoms_in_a_cell": {"O": 72, "Si": 36}, "atoms_of_all_its_cells_by_number_of_bonds_in_r2scan": {"O": {"2": 432}, "Si": {"4": 216}}, "density_in_r2scan_rvv10_g_per_cm3": 2.26, "static_dielectric_constant_in_r2scan": 3.8, "electronic_dielectric_constant_in_r2scan": 2.14, "gap_in_hse06_ev": 7.49, "gap_in_r2scan_ev": 6.37, "cells_found_to_trap_one_hole_stably_with_nothing_added_in_hse06": "2 of 6", "cells_found_to_trap_one_electron_stably_with_nothing_added_in_hse06": "1 of 6"}, "notes_on_the_results": {"warnings": ["HSE06 often shares a hole between two O in silica, as at five of our six sites of Al there, where spin resonance finds it on one."]}, "run_times": ["a batch of r²SCAN relaxations in our DFT code, 108 runs (108 atoms): 15 to 1,083 s each on 16 vCPUs (AMD EPYC, Intel Xeon).", "a batch of r²SCAN single points in our DFT code, 6 runs (108 atoms): 9 to 12 s each on 16 vCPUs (AMD EPYC).", "a batch of HSE06 relaxations in our DFT code, 37 runs (108 atoms): 73 to 1,088 s each on 16 vCPUs (AMD EPYC).", "a batch of HSE06 single points in our DFT code, 12 runs (108 atoms): 28 to 1,803 s each on 16 vCPUs (AMD EPYC)."]}